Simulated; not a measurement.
{"formula": "Sc3Pt3Al2", "space_group": "P6_3/mcm", "property": "plasma frequency and Fermi velocity", "method": {"name": "r²SCAN", "program": "The DFT code and BoltzTraP2 26.3.1", "known_error": "In our tests on 28 metals, its plasma frequencies missed the measured ones by 13% in the median and were mostly too high, most of all in the magnets Fe and FeSn, at 1.7 and 2.6 times the measured."}, "notes": ["BoltzTraP2 interpolated the bands from 1008 irreducible k-points. The sums over the Fermi surface are at 300 K, without spin–orbit coupling. The plasma frequency is Drude's, unscreened. All electrons are taken to have one mean free path λ, which isn't calculated. Correlations that make electrons heavier are left out."], "structure": {"cell": {"a": 7.852, "c": 5.342}, "sites": [["Sc", "6g", 0.2674, 0, 0.25], ["Pt", "6g", 0.6074, 0, 0.25], ["Al", "4d", "1/3", "2/3", 0]], "relaxed_in": "r²SCAN", "starting_structure": "a calculated one from the Alexandria database"}, "values": {"plasma_frequency_eV": 3.57, "rms_fermi_velocity_1e5_m_per_s": 3.87, "resistivity_times_mean_free_path_1e-16_ohm_m2": 16.3, "lowest_plasma_frequency_eV": 3.53, "highest_plasma_frequency_eV": 3.65, "resistivity_times_mean_free_path_along_best_axis_1e-16_ohm_m2": 15.0, "resistivity_times_mean_free_path_along_worst_axis_1e-16_ohm_m2": 17.0}, "ground_state": {"method": "r²SCAN", "program": "dft", "energy_above_hull_meV_per_atom": 83, "magnetic_order": "none"}, "notes_on_the_results": {"notes": ["The plasma frequency is 3.53 eV in the ab plane and 3.65 along c, with a root mean square of 3.57. On their own k-mesh, these sums have 0.58 states per eV and atom at the Fermi level.", "The resistivity times λ is 17.0 × 10⁻¹⁶ Ω m² in the ab plane and 15.0 along c, with a harmonic mean of 16.3."]}, "run_times": {"this_property": ["r²SCAN single point with band energies, 10 runs (16 atoms, 200 k-points): from 5 s (bands at 35 k-points) to 78 s (bands at 320 k-points) on 16 vCPUs, summing to 4.9 min.", "BoltzTraP2, band interpolation and Boltzmann transport, 5 runs (16 atoms, 9 bands): from 4 s (35 irreducible k-points) to 18 s (1,008 irreducible k-points) on 4 vCPUs (AMD EPYC), summing to 40 s.", "Together these used 81 vCPU-minutes."]}}